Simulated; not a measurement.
{"formula": "La6US12", "space_group": "R-3", "property": "Bader charges", "method": {"name": "r²SCAN+rVV10, with Bader's analysis of the density", "program": "our DFT code", "known_error": "In our tests on over 100 crystals, our DFT code's and VASP's mean charges of an element differed by 0.01 e in the median, and by about 0.3 e at most, in perchlorates, where our DFT code's match a calculation with all the electrons."}, "notes": ["Sites are numbered by element in the order of the structure's list, and are given only where an element's atoms differ by 0.05 e or more.", "A Bader charge is not an oxidation state: in a salt it's usually smaller, and in an alloy it also counts how the atoms share the space.", "Our own script averages the atoms' charges, and gives any maximum of the density on a bond between two like atoms of a non-metal or metalloid to those atoms.", "The values leave out spin–orbit coupling.", "The remaining notes are on the crystal's structure and ground state.", "With spin–orbit coupling a gap in r²SCAN+rVV10 is usually too narrow, so it needn't be nearer the real one than the gap without."], "caution": "The crystal's structure or ground state is in some doubt; see the notes after the results.", "structure": {"cell": {"a": 12.327, "c": 11.819}, "sites": [["La", "18f", 0.0466, 0.266, 0.6384], ["U", "3a", 0, 0, 0], ["S", "18f", 0.0338, 0.2212, 0.3985], ["S", "18f", 0.0531, 0.1958, 0.8847]], "relaxed_in": "r²SCAN+rVV10", "starting_structure": "a calculated one from the Alexandria database"}, "values": {"mean_charges_e": {"La": 1.94, "U": 2.21, "S": -1.16}, "charges_of_unlike_sites_e": {"S1": -1.25, "S2": -1.06}, "mean_basin_volumes_Å3": {"La": 21.3, "U": 17.5, "S": 31.1}}, "ground_state": {"method": "r²SCAN+rVV10", "program": "our DFT code", "energy_above_hull_meV_per_atom": 77, "magnetic_order": "none"}, "notes_on_the_results": {"notes": ["The remaining notes are on the crystal's structure and ground state.", "At its size, the gap in r²SCAN+rVV10 is typically 20 to 40% too narrow, by our tests, and can be under half the real one."]}, "run_times": {"this_property": ["Our DFT code, r²SCAN+rVV10 single point with Bader charges (19 atoms, 100 k-points): 19 s on 16 vCPUs (AMD EPYC)."]}}